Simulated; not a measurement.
{"formula": "Na2NiCl2F2", "space_group": "C2/m", "property": "orbital make-up of the electronic states", "method": {"name": "r²SCAN+U (U = 2.4 eV on Ni), with Löwdin's projections of the states", "program": "our DFT code", "known_error": "In our tests on eleven compounds of Cr to Ni, VASP's U, which acts on other orbitals than our DFT code's, gave the d states 1 to 9 points more of the valence edge, in one made the lowest empty state another band's, and moved the d states' centre up by up to 0.4 eV and the anion's p down by up to 0.6 in the five where those were compared, while another choice of orbitals often changes a share by 10 to 60% of itself."}, "notes": ["Our DFT code projects the states on free atoms' orbitals, made orthogonal by Löwdin's method, and our own script averages over energy, so counts and shares are approximate.", "A shell's centre is the mean energy of the middle 80% of its filled states, over all its element's atoms, and its marks are the means around their 10% and 90% points. Its count includes its share of the bonds, so a formally empty shell has one too.", "What a shell has below the lowest energy that is counted, as in the 2s bands of N, O and F, is left out, so its count can be short.", "Energies are from the valence-band top, and states are counted down to −12 eV. A shell may have gaps between its marks, so its centre is a mean and needn't be a level. Weight in a distant band can pull a mark far out, and the centre too.", "The U lowers the filled states of the shell that it acts on and raises the empty ones, so these figures depend on its size.", "The shares of the highest filled and the lowest empty state are means over any states that are degenerate with them. Those within 0.3 eV can differ, since a flatter band nearby can outweigh that state.", "The rest of the states lies in shells that aren't named, such as most elements' outer s, or in no orbital, as between the atoms. Most metals' empty p shells aren't projected on, so their neighbours' counts and shares take in part of that weight.", "The remaining notes are on the crystal's structure and ground state.", "In our tests on five chlorides and bromides, the gap in r²SCAN with a U was up to 1.5 eV too narrow. We have tested no fluoride, whose gap may be several eV too narrow.", "r²SCAN+U can choose the wrong magnetic order, or give one to a crystal that really has none."], "caution": "The crystal's structure or ground state is in some doubt; see the notes after the results.", "structure": {"cell": {"a": 11.841, "b": 3.578, "c": 6.426, "beta": 120.16}, "sites": [["Na", "4i", 0.2077, 0, 0.6704], ["Ni", "2a", 0, 0, 0], ["Cl", "4i", 0.4268, 0, 0.1687], ["F", "4i", 0.1711, 0, 0.292]], "relaxed_in": "r²SCAN+U (U = 2.4 eV on Ni)", "starting_structure": "a calculated one from the Alexandria database"}, "values": {"filled_shells": {"Ni 3d": {"electrons_per_atom": 8.2, "centre_eV": -2.44, "lower_mark_eV": -4.6, "upper_mark_eV": -0.7}, "Cl 3p": {"electrons_per_atom": 5.7, "centre_eV": -1.62, "lower_mark_eV": -3.6, "upper_mark_eV": -0.5}, "F 2p": {"electrons_per_atom": 5.8, "centre_eV": -2.51, "lower_mark_eV": -3.8, "upper_mark_eV": -1.0}}, "shares_within_0.3_eV_of_the_valence_band_top_percent": {"Cl 3p": 58, "Ni 3d": 21, "F 2p": 20, "the rest": 1}, "shares_within_0.3_eV_of_the_conduction_band_bottom_percent": {"Ni 3d": 85, "Cl 3p": 11, "the rest": 3}, "shares_of_the_highest_filled_state_percent": {"Cl 3p": 86, "Ni 3d": 14}, "shares_of_the_lowest_empty_state_percent": {"Ni 3d": 85, "Cl 3p": 8, "the rest": 6}, "other_spins_edge_below_the_valence_band_top_eV": 0.33, "other_spins_edge_above_the_conduction_band_bottom_eV": 1.77, "top_and_bottom_have_opposite_spins": true}, "ground_state": {"method": "r²SCAN+U", "program": "our DFT code", "energy_above_hull_meV_per_atom": 29, "magnetic_order": "ferromagnetic", "kind_of_order_is_decided_in_this_method": false}, "notes_on_the_results": {"notes": ["The remaining notes are on the crystal's structure and ground state.", "The magnetic order is undecided, since the lowest states are too close to rank with confidence."]}, "run_times": {"this_property": ["Our DFT code, r²SCAN+U single point with density of states (7 atoms, 320 k-points, 2,560-point k-mesh for the density of states, spin-polarised): 40 s on 16 vCPUs (Intel Xeon)."]}}